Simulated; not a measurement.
{"formula": "ZnMo8O10", "space_group": "I4_1", "property": "relaxed structure and formation energy", "method": {"name": "r²SCAN+U (U = 2.7 eV on Mo)", "program": "our DFT code", "known_error": "On oxides and halides with a U in our tests, it missed measured formation enthalpies by 0.03 eV per atom and volumes by 1% on average. Its competing phases and elements may have used any of our builds. Put on one zero, their energies agreed within 0.13 meV per atom in nine of ten, but about one magnetic run in fifty ended in another state."}, "notes": ["A learned potential took the relaxation's first steps, and DFT finished it. No distortion of lower symmetry was looked for, except any that an order of spins or orbitals brings, so the crystal may be unstable against one.", "The hull is built from a list of measured and predicted phases of these elements, in the same method. Most of those were relaxed by a learned potential and then loosely by DFT, which in a few left the potential's cell as it was.", "The energies of the metals with a U, and of O₂, F₂ and Cl₂, each have a shift that is fitted to measured formation enthalpies.", "A label such as Mo1 counts that element's sites, in the structure's order.", "The formation energy is relative to hcp Zn, Mo's fitted energy and O₂'s fitted energy.", "In r²SCAN+U, our DFT code puts Mo₂O₃, of which our lists have no measured sample, 0.2 eV per Mo below a mixture of Mo and MoO₂, with the metal at its fitted energy. VASP, whose U acts on other orbitals, puts it 0.1 eV above. So the energy of a reaction in which trivalent Mo changes its valence is unsure by a few tenths of an eV per Mo, which can bear on the energy above the hull.", "Its gap is called direct or indirect in the zone of the magnetic cell, which is twice as large as the crystal's primitive cell and folds its bands.", "The gap in r²SCAN+U may be too narrow, but a U on Mo or W can also open a gap in a crystal that is really a metal.", "r²SCAN+U can choose the wrong magnetic order, or give one to a crystal that really has none.", "With a U, an order of the d orbitals can distort a crystal far more than it really does."], "caution": "Some of these results are doubtful; see the notes after them.", "structure": {"cell": {"a": 6.172, "c": 24.722}, "sites": [["Zn", "4a", 0, 0, 0], ["Mo", "8b", 0.0007, 0.2418, 0.7011], ["Mo", "8b", 0.0014, 0.7441, 0.5466], ["Mo", "8b", 0.0043, 0.2513, 0.3783], ["Mo", "8b", 0.0069, 0.7519, 0.8729], ["O", "8b", 0.0002, 0.77, 0.4625], ["O", "8b", 0.0012, 0.7423, 0.9561], ["O", "8b", 0.0011, 0.7499, 0.1272], ["O", "8b", 0.0032, 0.7614, 0.2941], ["O", "8b", 0.0054, 0.2734, 0.7882]], "relaxed_in": "r²SCAN+U (U = 2.7 eV on Mo)", "before_relaxation": {"source": "a calculated one from the Open Quantum Materials Database", "space_group": "I4_1md", "cell": {"a": 5.908, "c": 24.993}, "sites": [["Zn", "4a", 0, 0, 0], ["Mo", "8b", 0, 0.2177, 0.3707], ["Mo", "8b", 0, 0.2241, 0.6938], ["Mo", "8b", 0, 0.2267, 0.5424], ["Mo", "8b", 0, 0.261, 0.8662], ["O", "8b", 0, 0.2247, 0.2888], ["O", "8b", 0, 0.2261, 0.4541], ["O", "8b", 0, 0.2326, 0.7829], ["O", "8b", 0, 0.2366, 0.9476], ["O", "8b", 0, 0.2404, 0.1171]]}}, "values": {"formation_energy_eV_per_atom": -1.414, "energy_above_hull_meV_per_atom": 292, "band_gap_eV": 1.12, "gap_is_direct": false, "least_direct_gap_eV": 1.26, "density_g_per_cm3": 7.0, "volume_Å3_per_atom": 12.39, "magnetic_order": "antiferromagnetic", "kind_of_order_is_decided_in_this_method": false, "net_moment_μB_per_formula_unit": 0.0, "dimensions_of_bonding": 3, "is_polar": true, "nearest_neighbours_Å": {"Zn–O": 1.93, "Mo–O": 2.06}, "neighbours": {"Zn": "4 O (2 at 1.93 and 2 at 1.95 Å) [ZnO₄ tetrahedron]", "Mo1": "5 O at 2.11 to 2.16 Å and 5 Mo at 2.85 to 2.99 Å [MoO₅ square pyramid]", "Mo2": "5 O at 2.09 to 2.14 Å and 5 Mo at 2.88 to 3.01 Å [MoO₅ square pyramid]", "Mo3 and Mo4": "4 O at 2.06 to 2.21 Å and 8 Mo at 2.85 to 3.11 Å", "O1 and O5": "4 Mo at 2.09 to 2.16 Å", "O2 and O4": "1 Zn at 1.93 to 1.95 Å and 3 Mo at 2.06 to 2.13 Å", "O3": "4 Mo at 2.14 to 2.21 Å"}, "shortest_distances_of_other_pairs_Å": {"Zn–Mo": 3.5}, "lowest_mixture_of_other_formulas": [{"formula": "Mo2O3", "space_group": "R-3c", "share_of_atoms": 0.526, "formation_energy_eV_per_atom": -1.926, "structure_is_by_analogy": true}, {"formula": "ZnMo2O4", "space_group": "Fd-3m", "share_of_atoms": 0.368, "formation_energy_eV_per_atom": -1.88, "structure_is_from": "the Materials Project"}, {"formula": "Mo", "share_of_atoms": 0.105}], "energy_above_that_mixture_meV_per_atom": 292}, "notes_on_the_results": {"notes": ["A like structure relaxes to a lower minimum, which may have another magnetic order, so the kind of order isn't decided.", "The crystal's structure is within 0.1 Å of space group I4_1md.", "The crystal's relaxation began in space group I4_1md with 38 atoms in the primitive cell, and didn't keep that symmetry.", "Through its 4 O, Zn shares corners with 12 Mo. Through their 5 O, Mo1 and Mo2 each share edges with 4 Mo, and corners with 2 Zn and 5 Mo (Mo–O–Mo 84 to 172°). Through their 4 O, Mo3 and Mo4 each share an edge with 1 Mo, and corners with 1 Zn and 9 Mo (Mo–O–Mo 84 to 178°).", "Another structure of this formula, one from the Materials Project in space group Fddd, which starts out like the crystal and relaxes to a lower minimum that is 4% larger in volume, lies 12 meV per atom below the crystal. That structure has a formation energy of −1.426 eV per atom and 12.8 Å³ per atom, and is listed with 38 atoms in its primitive cell. On its own mesh of k-points, that structure's gap is 0.8 eV in r²SCAN+U (a full calculation may find another magnetic order, and a gap that differs by about 1 eV).", "The relaxed crystal is itself among the listed phases.", "The lowest calculated mixture of competing phases rests on the fitted energy of Mo, with which that metal's compounds are usually off by 0.1 eV for each of its atoms, and seldom by over 0.3. Alloys and other metal-rich compounds of Mo are left out in r²SCAN+U, and one of them might lower the mixture.", "Occupations of the d shells' natural orbitals, out of 1 for each spin, with U = 2.7 eV on Mo: Mo4, majority 0.92, 0.89, 0.88, 0.51, 0.36 and minority 0.29, 0.27, 0.20, 0.18, 0.14; Mo2, majority 0.97, 0.93, 0.78, 0.38, 0.31 and minority 0.32, 0.29, 0.27, 0.14, 0.13; Mo1, majority 0.95, 0.90, 0.46, 0.31, 0.27 and minority 0.86, 0.28, 0.26, 0.24, 0.14; Mo3, majority 0.93, 0.89, 0.88, 0.52, 0.37 and minority 0.28, 0.27, 0.20, 0.17, 0.14.", "The electrons with a U may settle in several states, and this is the lowest that a search found in this cell. The orbitals with a U have less symmetry than the starting structure, and the atoms were free to follow.", "A U works against bonds between atoms of Mo or W, and favours moments in their place. In our tests the U stretched the Mo–Mo pairs of four halides 0.6 to 0.7 Å beyond their measured lengths, which r²SCAN alone missed by 0.2 to 0.3. It stretched two other crystals' by 0.2, and left several as they were. In this crystal, atoms of Mo or W have moments, and their polyhedra share edges or faces. Not all such neighbours really bond. But if these do, their moments, their couplings and the gap may be false, and a form with shorter bonds may be more stable. An oxide may also seem much more stable than it is: of 36 with such moments, the U lowered the energy above the hull in 28, and by over 100 meV per atom in 11."]}, "run_times": {"relaxation_and_ground_state": ["The learned potential PET-MAD, first guess at the structure, which DFT may not use (38 atoms): 15 s on 4 vCPUs (AMD EPYC).", "Our DFT code, r²SCAN+U single point, 2 runs (38 atoms, 25 k-points, spin-polarised): 4.6 to 5.2 min each on 4 vCPUs.", "Our DFT code, r²SCAN+U single point, 52 runs (spin-polarised, light settings): from 3.4 min to 32 min (both of those: 38 atoms, 75 k-points) on 16 vCPUs (Intel Xeon), summing to 9.0 h.", "Our DFT code, r²SCAN+U single point, 10 runs (38 atoms, 75 k-points, spin-polarised, light settings): 5.4 to 17 min each on 32 vCPUs, summing to 90 min.", "Our DFT code, r²SCAN+U relaxation (38 atoms, 75 k-points, 9 steps): 6 s on one H100 GPU.", "Our DFT code, r²SCAN+U relaxation, 20 runs: from 74 s (38 atoms, 72 k-points, 9 steps) to 15 min (38 atoms, 75 k-points, spin-polarised, 12 steps) on 16 vCPUs, summing to 95 min.", "Our DFT code, r²SCAN+U single point, 36 runs: from 11 s (76 atoms, 9 k-points, spin-polarised, light settings) to 2.6 min (76 atoms, 32 k-points, spin-polarised, light settings) on 16 vCPUs, summing to 40 min.", "Our DFT code, r²SCAN+U single point, 22 runs (38 atoms): from 45 s (25 k-points) to 3.5 min (25 k-points, spin-polarised) on 4 vCPUs (Intel Xeon), summing to 41 min.", "Our DFT code, r²SCAN+U single point, with its SCF unconverged, 5 runs (38 atoms, 75 k-points, spin-polarised, light settings): 19 to 37 min each on 16 vCPUs (Intel Xeon), summing to 2.1 h.", "Our DFT code, r²SCAN+U relaxation, with its SCF unconverged (38 atoms, 72 k-points, spin-polarised): 7.8 min on 16 vCPUs (Intel Xeon).", "Our DFT code, r²SCAN+U relaxation (38 atoms, 72 k-points, spin-polarised, 10 steps): 48 min on 16 vCPUs (Intel Xeon).", "Our DFT code, r²SCAN+U search for the lowest filling of the orbitals, 3 runs (38 atoms, 9 k-points, spin-polarised, light settings): 67 s to 56 min each on 4 vCPUs (Intel Xeon), summing to 67 min.", "Our DFT code, r²SCAN+U search for the lowest filling of the orbitals (76 atoms, 9 k-points, spin-polarised, light settings): 5.6 min on 16 vCPUs (Intel Xeon).", "Our DFT code, r²SCAN+U single point with band energies, 2 runs (76 atoms, 36 k-points, spin-polarised): 2.9 min (bands at 28 k-points) and 4.7 min (bands at 29 k-points) on 16 vCPUs (Intel Xeon).", "Together these used 287 vCPU-hours and 6 s of an H100."]}}